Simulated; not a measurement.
{"formula": "Cu2GaAlTe4", "space_group": "I-4", "property": "point defect", "of": {"defect": "Ga vacancy"}, "method": {"name": "r²SCAN+rVV10 supercell at one k-point, searched from several starting structures in PBEsol, corrected for its size, and set against HSE06's band edges", "program": "VASP 6.6.1, with our DFT code for the band edges and the permittivity, and pydefect 0.10.1 for the correction", "known_error": "This sort of defect wasn't checked systematically, but donors' levels deeper than 0.1 eV were 0.4 eV from measured ones on average, and anion vacancies' 0.6 eV; formation energies were 0.5 eV off for Schottky and Frenkel pairs, nearly all in halides, and a like calculation of neutral oxygen vacancies was 0.8 eV off."}, "notes": ["Charges from +1 to −3 were calculated, in a supercell of 48 atoms whose images lie 11.2 Å apart. There, at one mean-value k-point, away from Γ, VASP relaxed 23 defect structures with PBEsol, and then, with r²SCAN+rVV10, the best at each charge that the defect held. A relaxation stops, often at its first step in the second functional, once it is predicted to gain under 4 meV more in the first or 8 meV in the second, and that gain is counted. One that runs out of steps may have up to 50 meV left. The size correction (after Kumagai and Oba) uses a static permittivity of 11.4 to 12.0 by axis.", "The remaining notes are on the crystal's structure and ground state.", "r²SCAN+rVV10 puts Cu's and Ag's filled d levels too high, so such a compound's gap is typically 0.6 to 1.1 eV too narrow, and can close.", "With spin–orbit coupling a gap in r²SCAN+rVV10 is usually too narrow, so it needn't be nearer the real one than the gap without."], "caution": "Some of these results are doubtful; see the notes after them.", "structure": {"cell": {"a": 6.009, "c": 11.95}, "sites": [["Cu", "2a", 0, 0, 0], ["Cu", "2c", 0, 0.5, 0.25], ["Ga", "2b", 0, 0, 0.5], ["Al", "2d", 0, 0.5, 0.75], ["Te", "8g", 0.2395, 0.2497, 0.1253]], "relaxed_in": "r²SCAN+rVV10", "starting_structure": "a calculated one from the Open Quantum Materials Database"}, "values": {"host_band_gap_eV": 1.59, "stable_charges": [0, -1, -2, -3], "further_charges_may_be_stable": true, "transition_levels": [{"charges": "0/-1", "above_valence_band_eV": 0.09, "below_conduction_band_eV": 1.5, "kind": "probably a shallow acceptor"}, {"charges": "-1/-2", "above_valence_band_eV": 0.38, "below_conduction_band_eV": 1.21}, {"charges": "-2/-3", "above_valence_band_eV": 0.74, "below_conduction_band_eV": 0.85}], "formation_energy_with_fermi_level_at_valence_band_top_eV": {"0": 2.16, "-1": 2.25, "-2": 2.63, "-3": 3.37}, "formation_energy_with_fermi_level_in_mid_gap_eV": 0.99, "growth_for_these_energies": {"favours_the_defect": "most", "chemical_potentials_from_elements_at_0_K_eV": {"Ga": -1.12}, "in_equilibrium_with": ["elemental Te", "solid CuGaTe₂ from the Materials Project", "solid Cu₂GaTe₃ from Alexandria"]}, "opposite_growth": {"chemical_potentials_from_elements_at_0_K_eV": {"Ga": -0.4}, "in_equilibrium_with": ["solid CuAlTe₂ from the Materials Project", "solid CuGaTe₂ from the Materials Project", "solid GaTe from the Materials Project", "solid Cu₆GaAl (structure by analogy)"], "adds_to_formation_energy_eV": 0.72}, "unpaired_electrons": {"0": 1, "-1": null, "-2": 1, "-3": 0}}, "ground_state": {"method": "r²SCAN+rVV10", "program": "our DFT code", "energy_above_hull_meV_per_atom": 1, "magnetic_order": "none"}, "notes_on_the_results": {"notes": ["Aligned by the mean electrostatic potential, HSE06's valence-band top lies 0.43 eV below r²SCAN+rVV10's, and its conduction-band bottom 0.18 eV above r²SCAN+rVV10's, whose gap is 0.98 eV with the supercell's settings. These values leave out spin–orbit coupling, which narrows the ground state's gap by 0.16 eV. Unless it is said below, a deep level stays put while those edges move, so its depth changes by that edge's shift.", "At a charge of 0, −1 and −2 the hole has a wide orbital made of the band's own states, so that hole's energy is counted from the valence-band top, and moves with it from r²SCAN to HSE06.", "At a charge of −3, its 4 nearest Te (at first 2.64 Å away) move about 0.15 Å inwards. At a charge of −2, with one unpaired electron and 38% of the atoms' spin on two Te and two Cu, its 4 nearest Te (at first 2.64 Å away) move about 0.15 Å inwards. At a charge of −1, its 4 nearest Te (at first 2.64 Å away) move about 0.15 Å inwards. At a charge of 0, with one unpaired electron and 38% of the atoms' spin on two Te and two Cu, its 4 nearest Te (at first 2.64 Å away) move about 0.15 Å inwards.", "The following capture's numbers are only for information, and aren't settled, since a carrier has a wide orbital, which so small a cell confines. At a charge of −2 the defect can capture an electron from the conduction-band bottom, which frees 0.85 eV. The atoms then move, by 1.0 amu^½ Å in mass-weighted distance, and give 0.07 eV to phonons, so the emission peaks at 0.78 eV. Of that relaxation, 0.04 eV is the correction for the cell's size, mostly for the ions' polarisation beyond it. The motion and its forces are only those within the cell. They relax too little within the cell for the phonons' energy to be told from noise, but by a classical estimate the band is 0.14 eV wide at half its height at 300 K. As it came, that energy is 24 meV, for a Huang–Rhys factor of 3.0, which is only for information. The two states' parabolas cross 2.2 eV up, which is the classical barrier to capture without light. Any error in HSE06's gap passes into these energies.", "At a charge of −1 or above, the vacancy's holes can bond the anions around it in many ways. So further starting structures brought those anions together, or moved one towards the empty site. The most promising new structures, if any, were also relaxed in r²SCAN+rVV10, and count where it finds them clearly lower. A still lower one isn't ruled out. The spin isn't settled, since with two unpaired electrons the charge of −1 lies only about 0.03 eV higher than with none.", "With the Fermi level at the conduction-band bottom, Cu on Ga's site and a distant vacancy of Cu together cost 1.2 eV less, so there this vacancy may turn into such a pair.", "With the Fermi level at the valence-band top, the formation energy is 2.39 eV at a charge of +1. By these runs that charge is never stable, and in a larger cell the defect may not keep it.", "With the Fermi level less than 0.46 eV below the conduction-band bottom its energy is below zero, so it would form until it had pushed the Fermi level back.", "The level (0/−1) is probably shallow, since nearly all of its depth is the correction for the cell's size. The size correction reaches 1.9 eV, so the energy at a charge of −3 is less sure. Each charge's spin was chosen at a k-point that splits degenerate levels, and in PBEsol unless another came close there, so a higher one may be the true one."]}, "run_times": {"this_property": ["Our DFT code, r²SCAN single point, 2 runs (8 atoms): 13 s (4×4×4 k-mesh) and 22 s (200 k-points) on 4 vCPUs.", "Our DFT code, r²SCAN single point with band energies, 3 runs (8 atoms): from 12 s (5×5×5 k-mesh, bands at 4 k-points) to 27 s (4×4×4 k-mesh, bands at 62 k-points) on 4 vCPUs (AMD EPYC), summing to 55 s.", "Our DFT code, HSE06 single point with band energies (8 atoms, 75 k-points, bands at 4 k-points): 96 s on 16 vCPUs (AMD EPYC).", "Our DFT code, r²SCAN DFPT Γ-point phonons, permittivity and Born charges with their ground state (8 atoms, 5×5×5 k-mesh, 8×8×8 k-mesh for the density and further k-points of its own for the field's response): 89 s on 16 vCPUs (AMD EPYC).", "pydefect, finite-size charge corrections, 26 runs: 2 to 3 s each on 4 vCPUs, summing to 59 s.", "Its runs, timed or not, include those on the perfect crystal, and any on an element, but not those behind its hull of competing phases."]}}